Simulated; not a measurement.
{"material": "amorphous SiO₂/largely crystalline HfO₂ with an oxide layer of 50% Tm and 50% Y", "family": "dipole layers between amorphous silica and largely crystalline hafnia", "design": {"dopant": "Y", "codopant": "Tm", "share": 50}, "added_cations_1e14_per_cm2": {"Tm": 3.63, "Y": 3.63}, "method": "Learned potentials made this structure. NEP89 quenched the two films, and PET-MAD relaxed them, and then, with every mass set to 25 u, melted the middle of the stack at 5000 K, held it at 3200 K for 4.5 ps, cooled it to 1400 K in 9 ps and then to 100 K, and relaxed it. r²SCAN in our DFT code at 500 eV (PAW, Γ point, dipole correction) then relaxed it for up to 12 steps, towards 0.12 eV/Å. Atoms tagged 0 stayed where the potentials put them, and those tagged 2 moved as one body. The undoped stacks' and crystalline oxides' values were calculated beforehand in our DFT code, with the same PAW files. A threshold shift is the vacuum step of a blank, which is the same stack with a layer of HfO₂, less this stack's. The learned potential is poor for open 4f shells, so it melted Lu in place of Tm, and only the DFT relaxation tells the two apart. There Tm is trivalent, with its 4f electrons held in the core, so their levels are left out of the gap.", "check_against_measurements": "This method missed its check: for six elements, differences between mean shifts were 0.32 V off, where 0.25 was allowed and predicting no change gives 0.44. That supports a large change's direction, and not its size. The other quantities are unchecked. No measured shift was compared for Tm. Measured with Y alone, in other stacks: −0.14 V for 0.1 nm of its oxide, and −0.22 V for 0.7 nm (Zheng et al., IEEE Transactions on Electron Devices, 2022).", "limits": "There is no silicon channel, gate metal or fixed charge, and the layer was put at the interface by hand. The potentials have no explicit long-range electrostatics. PET-MAD's energies favour large dipoles more than r²SCAN's do, so it probably exaggerates differences between layers. The slab's free faces can set its gap. The melt's height is fixed by an assumed volume for each oxide, which the added thickness mostly repeats.", "note": "This is one small glass. Its step scatters from glass to glass by 0.6 to 1.2 V, depending on the layer, so only the mean of many is a prediction. A state's shares are as our DFT code divides it among the atoms, and another division would give other shares.", "caution": "Some of these results are doubtful; see the notes after them.", "zero_of_the_shifts": "The blank only adds HfO₂ to HfO₂, which should shift nothing, yet its vacuum step lies 0.26 ± 0.05 V from that of the stack with no layer, for an unknown cause. So the zero of these shifts is unsure by about that much, and those from the blank were mostly more negative than the measured ones.", "threshold_shift_of_all_cells_V": {"mean": -0.305, "standard_error": 0.077, "cells": 127, "mean_from_the_stack_with_no_layer": -0.043}, "r2SCAN": {"vacuum_step_hafnia_less_silica_eV": -2.324, "slab_gap_eV": 3.471, "highest_filled_state_shares": {"O": 0.95, "Si": 0.02, "Hf": 0.0, "Y": 0.01, "Tm": 0.02}, "lowest_empty_state_shares": {"O": 0.41, "Si": 0.0, "Hf": 0.59, "Y": 0.0, "Tm": 0.0}, "threshold_shift_V": 1.44, "largest_force_left_eV_per_angstrom": 0.083, "dopants": {"Tm": {"effective_coordination_number": 4.89, "oxygen_bond_angstrom": 2.191, "share_of_its_oxygens_on_Si": 0.41, "share_of_its_oxygens_on_Hf": 0.53}, "Y": {"effective_coordination_number": 4.76, "oxygen_bond_angstrom": 2.252, "share_of_its_oxygens_on_Si": 0.22, "share_of_its_oxygens_on_Hf": 0.78}}, "Si_O_Si_bridges": 43, "oxygens_on_one_Si": 10, "O_O_bonds": 0}, "structure_from_the_learned_potentials": {"cell_angstrom": [10.5, 10.5, 29.0], "elements": "O Si O O O O Si O O O Si O O Si O O Si Si Si O O Si O O O Si Si O Si O O O Si O O Si Si O O Si O Si O Si O O O O Si Si O O Si O O Si O O Si O O O O O O O Si O O O Si O O O Hf O O O O O Hf O O Hf O O Hf O O O Hf O O O Hf O O O Hf O Hf O O O O O O O O O O O Hf O O Hf Hf Hf O O Hf O O Hf Hf Hf Hf Hf Hf Hf O O O Hf Hf Hf O O O O O O Hf O O Y O Y O O O O O Tm O Y O O O Tm Y Tm Tm O", "tags": "01001000101100110111010010110011010010011000100000010010000101110110111111221222111211221221211221211122211212222211212222212122211111112111121211111111111111111111", "positions_angstrom": [[7.891, 5.193, 6.266], [9.388, 1.732, 10.191], [6.822, 0.282, 7.996], [1.609, 0.13, 7.947], [1.704, 1.628, 10.215], [0.536, 1.276, 5.825], [8.693, 3.921, 6.93], [8.406, 7.182, 7.968], [8.551, 2.716, 13.586], [0.491, 7.145, 7.86], [9.032, 4.637, 10.026], [7.827, 1.758, 9.819], [2.058, 3.404, 5.316], [9.74, 7.282, 8.906], [9.812, 6.082, 10.028], [6.982, 9.038, 10.088], [4.563, 2.6, 8.205], [10.004, 3.086, 14.119], [2.598, 8.079, 11.446], [7.55, 4.881, 10.561], [5.439, 8.671, 7.699], [10.19, 9.337, 10.984], [3.94, 5.146, 5.178], [1.858, 6.798, 5.587], [3.13, 5.136, 9.769], [4.308, 0.776, 5.876], [6.216, 5.778, 10.75], [1.213, 9.052, 11.456], [6.03, 9.64, 8.85], [7.02, 7.79, 5.793], [7.089, 9.161, 13.027], [5.707, 0.523, 12.13], [7.302, 1.797, 8.262], [9.948, 8.791, 9.476], [4.41, 7.724, 5.432], [0.564, 7.515, 6.264], [7.397, 8.48, 11.599], [9.622, 7.086, 5.636], [4.414, 2.258, 5.128], [3.836, 4.069, 10.76], [9.806, 0.485, 11.213], [1.221, 1.483, 8.749], [6.127, 2.892, 8.303], [3.434, 6.524, 5.914], [3.911, 8.993, 11.895], [3.928, 3.719, 7.25], [5.436, 10.142, 5.519], [4.317, 1.161, 7.468], [8.194, 6.815, 6.387], [3.628, 3.622, 5.661], [8.135, 2.38, 6.978], [2.374, 6.839, 12.41], [0.884, 2.815, 6.246], [3.536, 6.479, 7.523], [10.079, 1.421, 8.787], [1.424, 10.497, 6.325], [8.848, 4.271, 8.491], [2.868, 0.084, 5.588], [5.616, 8.594, 6.083], [7.993, 0.035, 15.176], [0.703, 9.109, 6.006], [6.74, 6.99, 11.695], [2.959, 3.817, 12.087], [4.787, 10.305, 9.755], [10.112, 3.799, 6.157], [4.089, 2.776, 9.768], [3.757, 6.478, 9.124], [1.507, 2.741, 7.762], [5.384, 6.422, 9.489], [9.053, 8.479, 11.759], [4.414, 0.002, 11.352], [2.984, 7.694, 9.884], [3.002, 8.83, 20.256], [6.124, 8.487, 19.824], [10.037, 0.612, 22.343], [8.29, 9.996, 22.056], [7.089, 0.4, 20.198], [6.538, 9.674, 23.868], [8.288, 7.273, 21.864], [8.285, 2.023, 21.857], [8.957, 0.343, 16.822], [6.53, 3.117, 19.855], [8.474, 9.545, 18.157], [4.786, 8.527, 23.445], [0.378, 0.486, 16.702], [5.524, 1.757, 14.699], [1.286, 8.529, 23.449], [1.286, 4.75, 22.059], [2.844, 3.448, 15.305], [4.786, 9.997, 22.054], [8.286, 3.274, 23.443], [3.262, 5.86, 20.105], [8.287, 4.748, 22.056], [9.734, 3.279, 10.733], [6.566, 6.022, 17.949], [3.038, 1.982, 23.812], [3.041, 7.233, 23.821], [3.088, 8.525, 14.748], [6.537, 5.862, 22.348], [2.444, 6.311, 16.008], [9.854, 7.608, 17.95], [1.255, 3.139, 17.744], [4.784, 4.749, 22.057], [6.533, 7.234, 23.816], [6.536, 1.982, 23.81], [2.93, 3.34, 19.865], [9.658, 8.345, 16.055], [4.783, 7.274, 21.861], [5.95, 5.798, 19.992], [4.784, 2.023, 21.856], [10.033, 1.98, 23.815], [1.286, 9.998, 22.056], [3.036, 0.612, 22.342], [1.283, 7.276, 21.866], [4.443, 7.069, 17.794], [7.955, 8.984, 20.011], [8.288, 8.526, 23.447], [1.53, 2.06, 15.933], [3.035, 9.675, 23.869], [1.283, 2.025, 21.859], [4.785, 3.274, 23.442], [10.038, 9.673, 23.872], [10.034, 7.231, 23.825], [1.221, 2.376, 19.714], [10.036, 5.864, 22.35], [8.139, 2.046, 19.771], [1.285, 3.276, 23.445], [6.538, 0.611, 22.341], [3.035, 5.864, 22.349], [4.391, 7.25, 15.686], [10.103, 0.71, 20.249], [8.067, 7.084, 18.705], [2.121, 0.699, 19.359], [9.638, 3.969, 17.635], [4.404, 7.567, 19.791], [4.805, 4.059, 19.872], [6.536, 4.422, 23.87], [7.81, 4.622, 17.386], [5.492, 9.002, 15.306], [10.005, 8.36, 19.912], [0.496, 4.119, 13.367], [10.036, 4.421, 23.872], [1.239, 9.48, 19.779], [3.034, 4.422, 23.872], [3.271, 0.809, 12.242], [1.396, 9.117, 15.872], [6.508, 6.771, 16.092], [4.964, 3.66, 15.552], [0.141, 5.738, 17.918], [5.198, 4.71, 11.399], [0.504, 1.711, 14.137], [4.778, 4.386, 17.818], [10.103, 3.364, 15.746], [4.218, 10.362, 14.236], [8.527, 2.026, 17.756], [2.475, 5.306, 17.882], [4.536, 5.564, 14.556], [2.716, 0.529, 15.581], [1.245, 8.533, 17.975], [7.472, 8.437, 15.002], [1.619, 2.158, 12.212], [7.147, 1.115, 13.535], [2.422, 5.289, 13.829], [9.829, 3.381, 19.608]]}, "structure_after_r2SCAN": {"cell_angstrom": [10.5, 10.5, 29.0], "elements": "O Si O O O O Si O O O Si O O Si O O Si Si Si O O Si O O O Si Si O Si O O O Si O O Si Si O O Si O Si O Si O O O O Si Si O O Si O O Si O O Si O O O O O O O Si O O O Si O O O Hf O O O O O Hf O O Hf O O Hf O O O Hf O O O Hf O O O Hf O Hf O O O O O O O O O O O Hf O O Hf Hf Hf O O Hf O O Hf Hf Hf Hf Hf Hf Hf O O O Hf Hf Hf O O O O O O Hf O O Y O Y O O O O O Tm O Y O O O Tm Y Tm Tm O", "tags": "01001000101100110111010010110011010010011000100000010010000101110110111111221222111211221221211221211122211212222211212222212122211111112111121211111111111111111111", "positions_angstrom": [[7.891, 5.193, 6.266], [9.376, 1.748, 10.188], [6.822, 0.282, 7.996], [1.609, 0.13, 7.947], [1.736, 1.624, 10.197], [0.536, 1.276, 5.825], [8.693, 3.921, 6.93], [8.406, 7.182, 7.968], [8.379, 2.666, 13.316], [0.491, 7.145, 7.86], [9.018, 4.642, 10.023], [7.822, 1.765, 9.816], [2.058, 3.404, 5.316], [9.74, 7.282, 8.906], [9.792, 6.093, 10.04], [6.98, 9.02, 10.058], [4.563, 2.6, 8.205], [9.781, 3.012, 13.971], [2.546, 8.078, 11.384], [7.523, 4.859, 10.544], [5.439, 8.671, 7.699], [10.148, 9.348, 10.971], [3.94, 5.146, 5.178], [1.858, 6.798, 5.587], [3.092, 5.127, 9.776], [4.308, 0.776, 5.876], [6.189, 5.749, 10.747], [1.174, 9.056, 11.424], [6.03, 9.64, 8.85], [7.02, 7.79, 5.793], [6.94, 9.173, 12.943], [5.628, 0.591, 11.987], [7.302, 1.797, 8.262], [9.906, 8.795, 9.471], [4.41, 7.724, 5.432], [0.564, 7.515, 6.264], [7.354, 8.47, 11.564], [9.622, 7.086, 5.636], [4.414, 2.258, 5.128], [3.796, 4.053, 10.759], [9.806, 0.495, 11.199], [1.221, 1.483, 8.749], [6.127, 2.892, 8.303], [3.434, 6.524, 5.914], [3.865, 8.969, 11.859], [3.928, 3.719, 7.25], [5.436, 10.142, 5.519], [4.317, 1.161, 7.468], [8.194, 6.815, 6.387], [3.628, 3.622, 5.661], [8.135, 2.38, 6.978], [2.277, 6.823, 12.315], [0.884, 2.815, 6.246], [3.536, 6.479, 7.523], [10.082, 1.427, 8.794], [1.424, 10.497, 6.325], [8.848, 4.271, 8.491], [2.868, 0.084, 5.588], [5.616, 8.594, 6.083], [7.801, -0.099, 15.08], [0.703, 9.109, 6.006], [6.734, 6.963, 11.688], [2.883, 3.782, 12.07], [4.74, 10.255, 9.71], [10.112, 3.799, 6.157], [4.087, 2.773, 9.768], [3.73, 6.462, 9.119], [1.507, 2.741, 7.762], [5.352, 6.401, 9.498], [9.006, 8.514, 11.772], [4.341, -0.017, 11.29], [2.941, 7.692, 9.836], [2.528, 8.481, 20.109], [5.708, 7.975, 19.264], [9.479, 0.291, 22.108], [7.732, 9.675, 21.821], [6.572, 0.036, 19.932], [5.98, 9.353, 23.632], [7.73, 6.951, 21.629], [7.727, 1.702, 21.621], [8.694, 0.054, 16.747], [5.97, 2.762, 19.628], [7.996, 9.119, 17.864], [4.228, 8.206, 23.21], [0.117, 0.229, 16.565], [5.315, 1.671, 14.654], [0.728, 8.207, 23.213], [0.728, 4.429, 21.823], [2.448, 3.496, 15.532], [4.228, 9.676, 21.818], [7.728, 2.952, 23.207], [2.765, 5.535, 19.87], [7.729, 4.426, 21.821], [9.739, 3.291, 10.714], [6.184, 5.85, 17.888], [2.48, 1.66, 23.577], [2.483, 6.911, 23.586], [2.885, 8.511, 14.619], [5.979, 5.54, 22.112], [1.929, 6.399, 15.68], [9.484, 7.323, 17.743], [0.734, 2.858, 17.631], [4.226, 4.428, 21.822], [5.975, 6.912, 23.58], [5.978, 1.66, 23.575], [2.417, 2.991, 19.777], [9.368, 8.114, 15.863], [4.225, 6.953, 21.626], [5.467, 5.466, 19.869], [4.226, 1.702, 21.621], [9.475, 1.659, 23.58], [0.728, 9.677, 21.82], [2.478, 0.291, 22.106], [0.725, 6.955, 21.631], [3.894, 6.769, 17.556], [7.467, 8.639, 19.745], [7.73, 8.205, 23.212], [1.188, 1.88, 15.842], [2.477, 9.353, 23.633], [0.725, 1.704, 21.623], [4.227, 2.952, 23.207], [9.48, 9.352, 23.636], [9.476, 6.91, 23.589], [0.697, 2.108, 19.539], [9.478, 5.542, 22.115], [7.601, 1.748, 19.547], [0.727, 2.955, 23.209], [5.98, 0.289, 22.105], [2.477, 5.543, 22.114], [4.129, 7.192, 15.55], [9.543, 0.432, 20.0], [7.83, 6.613, 18.637], [1.678, 0.412, 19.399], [9.122, 3.743, 17.472], [3.883, 7.213, 19.566], [4.247, 3.747, 19.658], [5.978, 4.101, 23.635], [7.25, 4.335, 17.185], [5.277, 8.902, 15.198], [9.529, 8.127, 19.713], [0.315, 4.072, 13.317], [9.478, 4.1, 23.637], [0.788, 9.172, 19.616], [2.476, 4.101, 23.637], [3.186, 0.756, 12.21], [1.113, 8.812, 15.711], [6.196, 6.698, 16.079], [4.686, 3.518, 15.536], [-0.264, 5.454, 17.602], [5.156, 4.696, 11.411], [0.288, 1.642, 14.0], [4.302, 4.142, 17.67], [9.705, 3.207, 15.599], [4.012, 10.322, 14.182], [8.13, 1.739, 17.563], [2.047, 5.036, 17.35], [4.218, 5.443, 14.554], [2.499, 0.501, 15.496], [0.844, 8.244, 17.82], [7.236, 8.296, 14.897], [1.541, 2.11, 12.172], [6.985, 1.062, 13.463], [2.141, 5.279, 13.705], [9.267, 3.144, 19.447]]}, "notes_on_the_results": {"known_limit": "Where our DFT code holds a lanthanide's 4f shell in the core, it uses pslibrary's PAW files with an added f projector. That projector was set by agreement with VASP, so a repeat in VASP isn't wholly independent. "}, "run_times": ["melt and quench of 2 cells with the learned potential PET-MAD, 64 runs (164 atoms): 2,358 to 5,002 s each on 4 vCPUs (AMD EPYC, Intel Xeon).", "r²SCAN relaxation in our DFT code, 128 runs (164 atoms): 153 to 1,364 s each on 16 vCPUs (AMD EPYC, Intel Xeon).", "HSE06 single point in our DFT code, 4 runs (164 atoms): 832 to 1,126 s each on 16 vCPUs (AMD EPYC, Intel Xeon)."]}